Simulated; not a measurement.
{"formula": "Ta2Co3Ga", "space_group": "P6_3/mmc", "property": "relaxed structure and formation energy", "method": {"name": "r²SCAN", "program": "dft", "known_error": "On magnetic metals in our tests, it missed measured formation enthalpies by 0.08 eV per atom and volumes by 2% on average. Its competing phases and elements may have used any of our builds. Put on one zero, their energies agreed within 0.13 meV per atom in nine of ten, but about one magnetic run in fifty ended in another state."}, "notes": ["A learned potential took the relaxation's first steps, and DFT finished it. No distortion of lower symmetry was looked for, except any that an order of spins or orbitals brings, so the crystal may be unstable against one.", "The values with spin–orbit coupling rest on a further run, with no atom moved and the spins started along c. All the others leave it out.", "The hull is built from a list of measured and predicted phases of these elements, in the same method. Most of those were relaxed by a learned potential and then loosely by DFT, which in a few left the potential's cell as it was.", "In our tests the cohesive energies of 22 transition metals missed by 0.4 eV per atom on average, and a compound carries its elements' errors in proportion.", "The states at the Fermi level are averaged over about 0.1 eV.", "The formation energy is relative to bcc Ta, ferromagnetic fcc Co (lower in r²SCAN than its usual form) and α-Ga.", "Our list of phases has no other structure of this formula, so none was compared.", "r²SCAN puts the magnetic metals Cr, Fe and Co too low in energy beside many of their compounds, so one that has been made can seem unstable, most of all where that element is among its competing phases. In our tests, the formation energies of CoSb, Co₂P, Zr₂Co, HfCo₂, FeGe, FeSi and Cr₃Si lay about 0.1 to 0.2 eV per atom above measured ones, but those of Pt's alloys with Cr or Fe (CrPt₃, FePt, FePt₃ and Fe₃Pt) lay about as far below.", "r²SCAN can give a metal moments that are too large, or that the real one lacks, and can choose the wrong order."], "values": {"formation_energy_eV_per_atom": -0.212, "energy_above_hull_meV_per_atom": 103, "cohesive_energy_eV_per_atom": 5.7, "band_gap_eV": 0.0, "states_at_fermi_level_per_eV_per_atom": 0.71, "unenhanced_sommerfeld_coefficient_mJ_per_K2_per_mol_of_atoms": 1.68, "density_g_per_cm3": 12.4, "volume_Å3_per_atom": 13.58, "magnetic_order": "ferromagnetic", "kind_of_order_is_decided_in_this_method": true, "net_moment_μB_per_formula_unit": 6.24, "formation_energy_with_spin_orbit_eV_per_atom": -0.214, "band_gap_with_spin_orbit_eV": 0.0, "states_at_fermi_level_with_spin_orbit_per_eV_per_atom": 0.76, "dimensions_of_bonding": 3, "is_polar": false, "nearest_neighbours_Å": {"Co–Co": 2.32, "Co–Ga": 2.48, "Ta–Co": 2.82}, "neighbours": {"Ta": "9 Co (6 at 2.82 and 3 at 2.91 Å), 3 Ga at 2.84 Å and 4 Ta (1 at 2.92 and 3 at 3.00 Å)", "Co": "4 Co (2 at 2.32 and 2 at 2.50 Å), 2 Ga at 2.48 Å and 6 Ta (4 at 2.82 and 2 at 2.91 Å) [icosahedron]", "Ga": "6 Co at 2.48 Å and 6 Ta at 2.84 Å [icosahedron]"}, "lowest_mixture_of_other_formulas": [{"formula": "Co2TaGa", "space_group": "Fm-3m", "share_of_atoms": 0.667, "formation_energy_eV_per_atom": -0.37, "structure_is_from": "the Materials Project"}, {"formula": "TaCo", "space_group": "Pm-3m", "share_of_atoms": 0.333, "formation_energy_eV_per_atom": -0.207, "structure_is_from": "the Materials Project"}], "energy_above_that_mixture_meV_per_atom": 103}, "structure": {"cell": {"a": 4.825, "c": 8.082}, "sites": [["Ta", "4f", "1/3", "2/3", 0.0695], ["Co", "6h", 0.827, 0.654, 0.25], ["Ga", "2a", 0, 0, 0]], "relaxed_in": "r²SCAN", "before_relaxation": {"source": "a calculated one from the Materials Project", "space_group": "P6_3/mmc", "cell": {"a": 4.901, "c": 7.63}, "sites": [["Ta", "4f", "1/3", "2/3", 0.0606], ["Co", "6h", 0.8274, 0.6548, 0.25], ["Ga", "2a", 0, 0, 0]]}}, "run_times": {"relaxation_and_ground_state": ["The learned potential PET-OMat, first guess at the structure, which DFT may not use (12 atoms): 10 s on 4 vCPUs (AMD EPYC).", "r²SCAN single point, 28 runs: from 6 s (12 atoms, 320 k-points, light settings) to 3.2 min (24 atoms, 300 k-points, spin-polarised) on 4 vCPUs, summing to 18 min.", "r²SCAN single point, 2 runs (24 atoms, 160 k-points, spin-polarised, light settings): 3 to 4 s each on one H100 GPU.", "r²SCAN single point, 7 runs (spin-polarised): from 10 s (12 atoms, 320 k-points, light settings) to 37 s (24 atoms, 300 k-points) on 16 vCPUs, summing to 2.4 min.", "r²SCAN relaxation, 6 runs: from 8 s (12 atoms, 320 k-points, 2 steps) to 82 s (24 atoms, 128 k-points, spin-polarised, 12 steps) on 16 vCPUs, summing to 4.5 min.", "r²SCAN relaxation, 7 runs (12 atoms, 320 k-points): from 14 s (6 steps) to 2.4 min (spin-polarised, 8 steps) on 4 vCPUs, summing to 7.8 min.", "r²SCAN relaxation (12 atoms, 320 k-points, spin-polarised, 11 steps): 7 s on one H100 GPU.", "r²SCAN single point, 4 runs (spin-polarised, light settings): from 2.7 min (12 atoms, 320 k-points) to 4.3 min (24 atoms, 160 k-points) on 16 vCPUs (AMD EPYC), summing to 14 min.", "r²SCAN single point, 2 runs (spin-polarised, light settings): 85 s (12 atoms, 320 k-points) and 1.9 min (24 atoms, 160 k-points) on one H100 GPU.", "r²SCAN single point (12 atoms, 320 k-points, spin-polarised, light settings): 20 s on 4 vCPUs (AMD EPYC 9R45).", "r²SCAN single point, with its SCF unconverged, 3 runs (12 atoms, 320 k-points, spin-polarised, light settings): 4.6 to 6.1 min each on 4 vCPUs (AMD EPYC 9R45), summing to 16 min.", "r²SCAN single point with band energies (12 atoms, 600 k-points, bands at 128 k-points, spin-polarised): 91 s on 4 vCPUs (Intel Xeon Platinum 8375C).", "r²SCAN single point with density of states (12 atoms, 144 k-points, 1,152-point k-mesh for the density of states, spin-polarised): 47 s on 4 vCPUs (Intel Xeon Platinum 8488C).", "r²SCAN+SOC single point with density of states (12 atoms, 144 k-points, 1,152-point k-mesh for the density of states): 2.3 min on 16 vCPUs (AMD EPYC).", "Together these used 9.2 vCPU-hours and 3.5 min of an H100."]}}